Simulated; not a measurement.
{"formula": "MgVSiO5", "space_group": "Cc", "property": "magnetic ordering temperature, exchange couplings and magnons", "method": {"name": "r²SCAN+U (U = 1 eV on V) fit to collinear orders' energies, with a classical Monte Carlo", "program": "The DFT code and UppASD 6.0.2", "known_error": "On oxides and fluorides with a U it was mostly too low, and came within a quarter of the measured ordering temperature for 7 of 9 in our first test but only 1 of 11 in a second, where it gave 0.1 to 2 times the measured one, and it was far too high for a ferromagnetic iodide."}, "notes": ["These values belong to the calculated collinear order, which may well not be the real one, and another order would have others.", "The couplings are from the energies of collinear orders, with the relaxed crystal held. 19 runs were made, in cells of up to 32 atoms. The k-meshes have 30 to 63 points.", "The Curie–Weiss temperature is much rougher than an ordering temperature, and can have the wrong sign where couplings compete.", "A coupling's neighbours are the number of such pairs that an atom of its first site has, on average.", "With the same couplings, quantum spins S would have mean-field and Curie–Weiss temperatures (S + 1)/S times as large as these classical ones.", "With a U the couplings and magnons may still be too strong. Classical spins order too low, which can hide that in the temperature.", "The remaining notes are on the crystal's structure and ground state.", "r²SCAN+U can choose the wrong magnetic order, or give one to a crystal that really has none.", "A U can give moments to a compound with one d electron that really has none, as it does the metal SrVO₃, and VO₂, whose ions really pair."], "caution": "The crystal's structure or ground state is in some doubt; see the notes after the results.", "structure": {"cell": {"a": 6.04, "b": 8.454, "c": 7.012, "beta": 112.55}, "sites": [["Mg", "4a", 0, 0.1711, 0], ["V", "4a", 0.0109, 0.4819, 0.3189], ["Si", "4a", 0.0126, 0.1903, 0.5923], ["O", "4a", 0.0037, 0.4148, 0.0903], ["O", "4a", 0.1538, 0.3015, 0.4869], ["O", "4a", 0.1954, 0.0948, 0.7919], ["O", "4a", 0.347, 0.442, 0.9335], ["O", "4a", 0.3664, 0.1985, 0.2003]], "relaxed_in": "r²SCAN+U (U = 1 eV on V)", "starting_structure": "a calculated one from the Alexandria database"}, "values": {"curie_temperature_K": 5.4, "mean_field_temperature_K": 11, "curie_weiss_temperature_K": 11, "model_keeps_the_order": true, "magnon_bandwidth_meV": 10, "spin_wave_stiffness_meV_Å2": 9.0, "exchange_stiffness_pJ_per_m": 0.04, "mean_spins_with_what_they_induce_μB": {"V": 1.0}, "chief_couplings": [{"pair": "V–V", "distance_Å": 3.52, "neighbours": 2, "J_meV": 1.06}, {"pair": "V–V", "distance_Å": 5.2, "neighbours": 2, "J_meV": 0.24}, {"pair": "V–V", "distance_Å": 5.2, "neighbours": 2, "J_meV": -0.04}, {"pair": "V–V", "distance_Å": 5.35, "neighbours": 2, "J_meV": 0.06}, {"pair": "V–V", "distance_Å": 5.71, "neighbours": 2, "J_meV": -0.09}, {"pair": "V–V", "distance_Å": 5.82, "neighbours": 2, "J_meV": 0.06}, {"pair": "V–V", "distance_Å": 6.04, "neighbours": 2, "J_meV": 0.04}, {"pair": "V–V", "distance_Å": 7.01, "neighbours": 2, "J_meV": 0.04}, {"pair": "V–V", "distance_Å": 7.29, "neighbours": 2, "J_meV": 0.01}]}, "ground_state": {"method": "r²SCAN+U", "program": "dft", "energy_above_hull_meV_per_atom": 56, "magnetic_order": "ferromagnetic", "kind_of_order_is_decided_in_this_method": false}, "notes_on_the_results": {"notes": ["They are fitted to E = −Σ J e·e over pairs of unit vectors, so a positive J favours parallel spins. There are 9 couplings, out to 7.3 Å, which take in those of longer bonds. The fit has no separate term for 2 bonds within that reach, the shortest at 6.70 Å, so their couplings are either missing or taken in by others. The fit misses the energies by 0.00 meV per spin, where those energies span 2.5 meV per spin.", "All of one atom's couplings add up to: V +2.74 meV.", "In the model this order is stable against every small turn, so no spiral, canting or other order lies lower.", "The magnons are from linear spin-wave theory without anisotropy. Their stiffness is the geometric mean of three principal values that run from 2.0 to 32 meV Å².", "The remaining notes are on the crystal's structure and ground state.", "The crystal's relaxation moved far from the starting structure.", "Another structure of this formula, one from the Materials Project in space group P1, lies 10 meV per atom below the crystal.", "The magnetic order is undecided, since the lowest states are too close to rank with confidence.", "The gap depends on the order: in r²SCAN+U and on the same k-points, another state, with opposed spins and no net moment, has a gap that is 0.19 eV wider."]}, "run_times": {"this_property": ["r²SCAN+U single point, 18 runs (spin-polarised): from 13 s (32 atoms, 32 k-points) to 25 s (32 atoms, 36 k-points) on 16 vCPUs (AMD EPYC), summing to 5.4 min.", "r²SCAN+U single point (16 atoms, 63 k-points, spin-polarised): 24 s on 4 vCPUs (AMD EPYC).", "UppASD, classical Heisenberg Monte Carlo temperature scan with the model's ground state and spin waves (2 spins and 18 couplings per cell, supercells of some thousands of spins): 15 s on 16 vCPUs (Intel Xeon).", "Together these used 91 vCPU-minutes."]}}